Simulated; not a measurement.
{"formula": "Cs2CoSe2", "space_group": "Ibam", "property": "infrared spectrum", "method": {"name": "r²SCAN+rVV10, from the harmonic vibrations at Γ and the Born charges, with those charges from Berry phases, and with the electronic permittivity in HSE06", "program": "dft", "known_error": "In our tests of r²SCAN on 200 measured infrared and Raman lines of 41 crystals, half of the frequencies were within 1.6% and nine in ten within 7%, soft ones worst, but no intensity was compared with a measurement; none of those tests was on a magnet."}, "notes": ["In our tests HSE06's electronic permittivity was 5% below the measured one in MnO, and 7 to 25% below PBEsol+U's in four oxides.", "By symmetry, the optical modes are 4Ag + 5B1g + 3B2g + 3B3g, seen in Raman spectra alone; 2B1u + 4B2u + 4B3u, seen in infrared spectra alone; and 2Au, seen in neither.", "Only a few kinds of bond are examined in naming a mode's motion, so it may also stretch others.", "The lines are at their harmonic, transverse frequencies. Stability away from Γ wasn't calculated. Intensities are areas, averaged over directions and for a mole of the formula as it's written. A relative one has the largest as 100, and is null where symmetry forbids the line. Brackets give the direction of the field that is absorbed. Only the main shares of the kinetic energy are given.", "The remaining notes are on the crystal's structure and ground state.", "Without a U, the gap in r²SCAN+rVV10 of a compound with moments on an open d shell can be several times too narrow.", "r²SCAN+rVV10 can choose the wrong magnetic order, or give one to a crystal that really has none."], "values": {"infrared_active_lines": 10, "strongest_line_cm-1": 210, "its_intensity_km_per_mol": 255, "total_intensity_km_per_mol": 521, "highest_polar_longitudinal_frequency_cm-1": 246, "lines": [{"frequency_cm-1": 45, "symmetry": "B1g", "relative_intensity": null, "raman_active": true, "kinetic_energy": "Cs 84%, Se 16%"}, {"frequency_cm-1": 46, "symmetry": "B3u (∥ a)", "relative_intensity": 1, "raman_active": false, "kinetic_energy": "Cs 88%"}, {"frequency_cm-1": 49, "symmetry": "B3g", "relative_intensity": null, "raman_active": true, "kinetic_energy": "Cs 95%"}, {"frequency_cm-1": 51, "symmetry": "Ag", "relative_intensity": null, "raman_active": true, "kinetic_energy": "Cs 87%"}, {"frequency_cm-1": 55, "symmetry": "B2u (∥ b)", "relative_intensity": 3, "raman_active": false, "kinetic_energy": "Cs 85%"}, {"frequency_cm-1": 58, "symmetry": "B1g", "relative_intensity": null, "raman_active": true, "kinetic_energy": "Cs 57%, Se 42%"}, {"frequency_cm-1": 65, "symmetry": "Au", "relative_intensity": null, "raman_active": false, "kinetic_energy": "Cs 98%"}, {"frequency_cm-1": 66, "symmetry": "B2g", "relative_intensity": null, "raman_active": true, "kinetic_energy": "Cs 93%"}, {"frequency_cm-1": 69, "symmetry": "B1g", "relative_intensity": null, "raman_active": true, "kinetic_energy": "Cs 56%, Se 43%"}, {"frequency_cm-1": 69, "symmetry": "Ag", "relative_intensity": null, "raman_active": true, "kinetic_energy": "Cs 88%"}, {"frequency_cm-1": 75, "symmetry": "B1u (∥ c)", "relative_intensity": 12, "raman_active": false, "kinetic_energy": "Cs 45%, Se 36%, Co 19%"}, {"frequency_cm-1": 83, "symmetry": "B3u (∥ a)", "relative_intensity": 22, "raman_active": false, "kinetic_energy": "Cs 49%, Se 47%"}, {"frequency_cm-1": 86, "symmetry": "B2u (∥ b)", "relative_intensity": 2, "raman_active": false, "kinetic_energy": "Se 74%, Co 19%"}, {"frequency_cm-1": 92, "symmetry": "Ag", "relative_intensity": null, "raman_active": true, "kinetic_energy": "Se 75%, Cs 25%"}, {"frequency_cm-1": 92, "symmetry": "B2u (∥ b)", "relative_intensity": 15, "raman_active": false, "kinetic_energy": "Cs 51%, Se 46%"}, {"frequency_cm-1": 99, "symmetry": "B2g", "relative_intensity": null, "raman_active": true, "kinetic_energy": "Se 53%, Co 41%"}, {"frequency_cm-1": 101, "symmetry": "B3g", "relative_intensity": null, "raman_active": true, "kinetic_energy": "Se 57%, Co 39%"}, {"frequency_cm-1": 101, "symmetry": "B3u (∥ a)", "relative_intensity": 0, "raman_active": false, "kinetic_energy": "Se 77%, Co 16%"}, {"frequency_cm-1": 117, "symmetry": "B1g", "relative_intensity": null, "raman_active": true, "kinetic_energy": "Se 64%, Co 34%"}, {"frequency_cm-1": 159, "symmetry": "Au", "relative_intensity": null, "raman_active": false, "kinetic_energy": "Se 98%"}, {"frequency_cm-1": 176, "symmetry": "Ag", "relative_intensity": null, "raman_active": true, "kinetic_energy": "Se 100%"}, {"frequency_cm-1": 183, "symmetry": "B3g", "relative_intensity": null, "raman_active": true, "kinetic_energy": "Co 61%, Se 37%", "motion": "stretches Co–Se"}, {"frequency_cm-1": 185, "symmetry": "B2g", "relative_intensity": null, "raman_active": true, "kinetic_energy": "Co 59%, Se 40%", "motion": "stretches Co–Se"}, {"frequency_cm-1": 208, "symmetry": "B3u (∥ a)", "relative_intensity": 23, "raman_active": false, "kinetic_energy": "Co 63%, Se 36%", "motion": "stretches Co–Se"}, {"frequency_cm-1": 210, "symmetry": "B1u (∥ c)", "relative_intensity": 100, "raman_active": false, "kinetic_energy": "Co 69%, Se 31%", "motion": "stretches Co–Se"}, {"frequency_cm-1": 215, "symmetry": "B2u (∥ b)", "relative_intensity": 25, "raman_active": false, "kinetic_energy": "Co 63%, Se 37%", "motion": "stretches Co–Se"}, {"frequency_cm-1": 232, "symmetry": "B1g", "relative_intensity": null, "raman_active": true, "kinetic_energy": "Co 65%, Se 35%", "motion": "stretches Co–Se"}]}, "structure": {"cell": {"a": 7.385, "b": 14.222, "c": 6.523}, "sites": [["Cs", "8j", 0.1642, 0.3513, 0], ["Co", "4a", 0, 0, 0.25], ["Se", "8j", 0.1698, 0.0936, 0]], "relaxed_in": "r²SCAN+rVV10", "starting_structure": "a calculated one from the Materials Project"}, "ground_state": {"method": "r²SCAN+rVV10", "program": "dft", "energy_above_hull_meV_per_atom": 0, "magnetic_order": "antiferromagnetic"}, "notes_on_the_results": {"notes": ["The Born charges, as means over directions and each element's atoms, are 1.22 for Cs, 1.49 for Co and −1.97 for Se. A line's dipole needn't follow from the mean Born charges, since their principal values run from 0.90 to 2.65 for Co and from −2.47 to −1.23 for Se."]}, "run_times": {"this_property": ["r²SCAN+rVV10 finite-difference Γ-point phonons with their ground state (20 atoms, 24 k-points, spin-polarised): 4.4 min on 16 vCPUs (AMD EPYC).", "r²SCAN+rVV10 single point with Berry-phase polarisation, 11 runs (20 atoms, 40 k-points, spin-polarised): 17 s to 2.5 min each on 16 vCPUs, summing to 12 min.", "HSE06 single point (20 atoms, 8 k-points, spin-polarised): 43 s on 16 vCPUs (AMD EPYC).", "HSE06 DFPT permittivity and Born charges with their ground state (20 atoms, 8 k-points, further k-points of its own for the field's response, spin-polarised): 12 min on 32 vCPUs (Intel Xeon).", "Together these used 11 vCPU-hours."]}}